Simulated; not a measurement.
{"formula": "C16H16N2O4Zn", "space_group": "P2/c", "property": "refractive index and optical absorption", "method": {"name": "r²SCAN+rVV10 by independent particles, moved to HSE06's gap, without excitons, local fields, phonons or spin–orbit coupling", "program": "dft", "known_error": "In our tests on 54 crystals with direct gaps over 1.2 eV, it missed the refractive index measured below the gap by 3% on average, while Abbe numbers were about a quarter too high, and absorption near the edge was often only half the measured."}, "notes": ["Local fields would lower the index and the absorption most for light polarised perpendicular to its chains.", "The onsets share the error of HSE06's gap. In our tests on 150 semiconductors to which it gave 1 to 4 eV, HSE06 missed the measured gap by 0.3 eV on average, and was up to about 1 eV too narrow in ionic ones.", "Coordinates of k are in the reciprocal axes of the conventional cell.", "The remaining notes are on the crystal's structure and ground state.", "The gap in r²SCAN+rVV10 is typically 20 to 30% too narrow, by our tests."], "caution": "The crystal's structure or ground state is in some doubt; see the notes after the results.", "structure": {"cell": {"a": 9.106, "b": 5.522, "c": 17.401, "beta": 114.65}, "sites": [["N", "4g", 0.1645, 0.1115, 0.3322], ["H", "4g", 0.043, 0.272, 0.5355], ["H", "4g", 0.0625, 0.1722, 0.4159], ["H", "4g", 0.2443, 0.3615, 0.5586], ["H", "4g", 0.2765, -0.0272, 0.7546], ["H", "4g", 0.2016, 0.1351, 0.6203], ["H", "4g", 0.2386, 0.1244, 0.0229], ["H", "4g", 0.4556, 0.2859, 0.8512], ["H", "4g", 0.4593, 0.3907, 0.07], ["Zn", "2e", 0, 0.3392, 0.25], ["C", "4g", 0.1452, 0.5001, 0.143], ["C", "4g", 0.1624, 0.3058, 0.5862], ["C", "4g", 0.1538, 0.0699, 0.4055], ["C", "4g", 0.2719, 0.0165, 0.8143], ["C", "4g", 0.2503, 0.096, 0.964], ["C", "4g", 0.3706, 0.1892, 0.8687], ["C", "4g", 0.3609, 0.233, 0.9458], ["C", "4g", 0.4584, 0.41, 0.0076], ["O", "4g", 0.059, 0.4372, 0.6823], ["O", "4g", 0.2072, 0.2973, 0.1473]], "relaxed_in": "r²SCAN+rVV10", "starting_structure": "a measured one from the Crystallography Open Database"}, "values": {"refractive_index_at_long_wavelengths": 1.72, "electronic_permittivity": 2.97, "refractive_index_at_589_nm": 1.78, "refractive_index_at_589_nm_by_polarisation": {"at 47° from a": 1.74, "at 22° from c": 1.76, "along b": 1.84}, "birefringence_at_long_wavelengths": 0.086, "birefringence_at_589_nm": 0.099, "abbe_number": 14, "onset_of_direct_absorption_at_1_per_μm_eV": 3.7, "onset_above_band_gap_eV": 0.1, "onset_of_direct_absorption_at_10_per_μm_eV": 3.99, "direct_absorption_at_589_nm_per_μm": 0, "efficiency_of_an_ideal_solar_cell_0.5_μm_thick_by_direct_absorption_percent": 0.4}, "ground_state": {"method": "r²SCAN+rVV10", "program": "dft", "energy_above_hull_meV_per_atom": 174, "magnetic_order": "none"}, "notes_on_the_results": {"notes": ["Every transition is moved up by 1.07 eV, which makes the least direct gap 3.61 eV, as in HSE06. That is also its band gap, to within 0.02 eV.", "The transition across r²SCAN+rVV10's least direct gap, at the zone-boundary point k = (0.5, 0.5, 0), is forbidden or nearly so: its Kane energy 2|p|²/m is under 0.01 eV. The first transition at that point whose mean Kane energy is 1 eV or more lies 0.41 eV higher.", "Some polarisation reaches 1 per μm at 3.69 eV, and at 4.08 eV all of them do, a spread of 0.39 eV. The first polarisation lies along b and the last at 21° from c, 90° apart. In between, the strongest absorption falls back to 0.09 per μm, at 3.90 eV.", "Up to 11 eV, the mean ε₂, smoothed by 0.1 eV, has 6 peaks, of which the lowest in energy and the most prominent are 7.4 at 4.1 eV, 1.1 at 5.0 eV, 2.3 at 6.5 eV and 2.5 at 7.8 eV.", "The remaining notes are on the crystal's structure and ground state.", "The crystal's relaxation moved far from the starting structure.", "Its volume ends 8% smaller than in the measured structure from which it began. The calculation leaves out thermal and zero-point expansion."]}, "run_times": {"this_property": ["HSE06 single point with band energies (78 atoms, 12 k-points, bands at 8 k-points): 30 s on 32 vCPUs (AMD EPYC).", "r²SCAN+rVV10 single point with independent-particle optics (78 atoms, 24 k-points, 12-point k-mesh for the optics, 317 bands, k·p interpolation between the k-points): 46 s on 16 vCPUs (AMD EPYC).", "r²SCAN+rVV10 single point with independent-particle optics (78 atoms, 24 k-points, 1 k-point for the optics, 110 empty bands): 33 s on 16 vCPUs (AMD EPYC).", "Together these used 37 vCPU-minutes."]}}